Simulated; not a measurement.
{"step": "MoH2* + H* → MoH* + H2*", "face": "Mo(110)", "about": "Part of a network of reactions for the thermal atomic layer deposition of Mo on itself. The slab was cut from the crystal at rev-vdW-DF2's lattice (a = 3.149 Å), and is 6.7 Å thick, with its lowest 50% of atoms held. In rev-vdW-DF2's tests of this slab with Cl, CO and an adatom, a finer k-mesh than the energies' moved an energy of adsorption by up to 0.03 eV (1.5%), a wider cell (where the site was the same) by 0.02 eV (0.8%), and more held layers by 0.02 eV (0.9%), where the percentages are of those energies' mean size. ", "method": "Plane-wave PAW DFT in our DFT code. rev-vdW-DF2 made the structures and vibrations, from starts that learned potentials proposed, and r²SCAN+rVV10, optB88-vdW and RPBE are single points on those structures. optB88-vdW is close kin to rev-vdW-DF2, so their agreement shows little, and RPBE has no dispersion, so it binds large fragments too weakly. A star marks what is adsorbed. Each fragment is alone in its cell on a clean face, where a film that grows is crowded and rough. Energies are electronic, with no zero-point energy unless they say so. The slab is Mo64, with its lowest 32 atoms held, in a cell of 1.12 nm² by 22.5 Å, with a dipole correction. Its k-mesh is 2×2 shifted for structures and 3×3 for energies, which are extrapolated from a Gaussian smearing of 0.2 eV. Each energy had a search for lower electronic states. rev-vdW-DF2's also tested for a magnet, and the other methods have spin only where it found one. Wavenumbers are with the slab held still, so by the reduced mass the stretch of a bond to one of its atoms is too low, by up to about half where that atom is much the lighter. Reactants and products are each at their lowest found, and apart, from runs that aren't among those timed here. For a metal complex that any cycle doses, a whole silane, H2, O2, O3 and N2O, that is only among the forms in which it lands from the gas. Atoms count as bonded within 1.22 times the sum of their covalent radii plus 0.1 Å, and hollows of different stacking aren't told apart.", "search": "The learned potential PET-MAD began 36 scans and 80 guesses with the bonds half made, and refined the lowest, which it also tried at 24 other places. Another learned potential climbed from 32 copies of the lowest tops. DFT tried 1 of the lowest paths, and a lower one may exist. Moves between sites and conformers are taken to be faster than the step. One calculator jumped between all these structures, which is the likely cause of any warning on its trajectory's energy.", "known_errors": ["Against 15 barriers of small molecules on Ru, Rh, Ir and NiAl, derived from measurements (three are those of functionals that match molecular beams, one of them RPBE), the mean absolute error was 0.41 eV (46% of the mean size) in rev-vdW-DF2, 0.50 (55%) in r²SCAN+rVV10, 0.35 (39%) in optB88-vdW and 0.16 (18%) in RPBE. On average rev-vdW-DF2 put the 7 from the gas 0.56 eV (77%) too low, the 5 splittings on the surface 0.29 eV (31%) too low and the 3 recombinations 0.28 eV (22%) too high. In rev-vdW-DF2, 29 differences between them of over 0.2 eV (0.87 on average) were 58% off, and 86% had the right sign. So rev-vdW-DF2 missed our pass mark (0.2 eV and 25%, with differences under 50% off and 85% right in sign). RPBE met it. Trends between faces are barely tested. No measured case had a halogen, a precursor or a large ligand, or was on Mo or a silicide.", "In all 26 whole reactions that were checked against tabulated enthalpies (of metal halides, carbonyls and RuO₄), all four methods put the way from the gaseous precursor to the film too far uphill, by a mean 1.6 to 1.9 eV a molecule (47% to 57% of the mean size). Their spread doesn't show this error, and how it's shared among the steps is unknown.", "A random 162 steps were searched again on PET-MAD alone, about three times as hard and from another seed. In rev-vdW-DF2 its top was over 0.1 eV lower (about 14% of a typical barrier) in 24, and that much higher in 11. Only 10 of the lower ones were converged saddles that lead to the products, and those were at most 0.5 eV lower.", "As a test of the program alone, VASP made r²SCAN+rVV10 single points on the same structures for 1099 steps of smaller fragments without spin. Its barriers differed from our DFT code's by a mean 0.004 eV (0.6% of their mean size), and by at most 0.03."], "outcome": "On the lowest proposed path DFT couldn't converge this step's saddle, so the barrier is only an estimate, which may be too high or too low. The top is no stationary point: DFT relaxed it with its reacting coordinates held where PET-MAD's path was highest, and with springs on any other bond within the adsorbate that was about to part. ", "reaction_energy_eV": {"rev-vdW-DF2": 1.01, "r²SCAN+rVV10": 1.07, "optB88-vdW": 1.04, "RPBE": 0.97, "range": "0.10 eV, 10% of their mean size (0.06 eV without RPBE)", "signs": "agree"}, "in_rev-vdW-DF2": {"apart": {"MoH2*": "Mo to 4 Mo; H to 1 Mo (×2)", "H*": "H to 3 Mo", "MoH*": "Mo to 4 Mo; H to 2 Mo", "H2*": "H to 1 Mo (×2)"}, "at_the_top": {"bonds_to_the_slab_Å": {"Mo1–Mo(s)": [2.4, 2.41, 2.58, 3.2], "H2–Mo(s)": [1.85], "H3–Mo(s)": [1.86], "H4–Mo(s)": [1.83]}, "own_bonds_Å": {"Mo1–H3": 1.93, "H2–H4": 0.97}, "bader_charge_e": -0.55, "bader_charges_e": {"Mo1": 0.11, "H2": -0.12, "H3": -0.4, "H4": -0.14}, "work_function_eV": {"clean": 4.84, "with_it": 4.48}, "d_band_centre_of_the_bonded_atoms_when_clean_eV": -0.21, "largest_move_of_a_slab_atom_Å": 0.16, "wavenumbers_cm-1": "269i 80 121 165 222 331 392 726 970 1347 1640 1782"}}, "run_times": ["a search for a fragment's poses with the learned potential PET-MAD (67 atoms): 76 s on 16 vCPUs (AMD EPYC).", "a search for a step's saddles with the learned potential PET-MAD (68 atoms): 1,332 s on 16 vCPUs (AMD EPYC).", "rev-vdW-DF2 search for a saddle and its ends in our DFT code, with the learned potential PET-MAD choosing the steps (68 atoms): 1,473 s on 16 vCPUs (AMD EPYC).", "rev-vdW-DF2 relaxation of a slab in our DFT code (64 atoms): 29 s on 16 vCPUs (AMD EPYC).", "rev-vdW-DF2 single point on a slab in our DFT code, with a search for lower electronic states, 3 runs (64 to 68 atoms): 19 to 259 s each on 16 vCPUs (AMD EPYC).", "r²SCAN+rVV10 single point on a slab in our DFT code, with a search for lower electronic states, 2 runs (64 to 68 atoms): 123 to 140 s each on 16 vCPUs (AMD EPYC).", "optB88-vdW single point on a slab in our DFT code, with a search for lower electronic states, 2 runs (64 to 68 atoms): 37 to 44 s each on 16 vCPUs (AMD EPYC).", "RPBE single point on a slab in our DFT code, with a search for lower electronic states, 2 runs (64 to 68 atoms): 32 to 38 s each on 16 vCPUs (AMD EPYC).", "searches for saddles and their ends with a learned potential, and not DFT (68 atoms): 19 s on one shared H100.", "rev-vdW-DF2 force constants of an adsorbate by finite differences in our DFT code (68 atoms): 239 s on 16 vCPUs (AMD EPYC)."]}